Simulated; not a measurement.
{"formula": "TlNiSbS3", "space_group": "P2_1/m", "property": "effective masses", "method": {"name": "r²SCAN+rVV10 without spin–orbit coupling or phonons, as the bare bands' conductivity masses, averaged over each edge's carriers at 300 K", "program": "The DFT code and BoltzTraP2 26.3.1", "known_error": "We have no test on magnets, whose masses depend strongly on the functional."}, "notes": ["A carrier's mass is the harmonic mean over directions.", "The distance to the next band is the least at one k-point, among the states within 0.1 eV of the edge.", "The masses are averaged over magnetic domains.", "The moments are held in their order, which a real crystal may have lost at 300 K. Another order, even of nearly the same energy, can halve or double a heavy mass.", "The remaining notes are on the crystal's structure and ground state.", "r²SCAN's large moments can open a gap in a chalcogenide or pnictide of Fe, Co or Ni that is really a metal, as FeSe is, though a real gap may also be over twice as wide.", "r²SCAN+rVV10 can choose the wrong magnetic order, or give one to a crystal that really has none."], "caution": "Some of these results are doubtful; see the notes after them.", "values": {"electron_mass_mₑ": 1.2, "electron_masses_by_direction_mₑ": {"along b": 0.45, "at 16° from [101]": 7.6, "at 15° from [10−1]": 27}, "electron_density_of_states_mass_mₑ": 3.2, "effective_density_of_conduction_states_at_300_K_per_cm3": 1.4e+20, "distance_to_the_next_conduction_band_of_its_spin_eV": 0.21, "hole_mass_mₑ": 1.6, "hole_masses_by_direction_mₑ": {"along b": 0.65, "at 7° from [101]": 3.1, "at 6° from [10−1]": 21}, "hole_density_of_states_mass_mₑ": 3.0, "effective_density_of_valence_states_at_300_K_per_cm3": 1.3e+20, "distance_to_the_next_valence_band_of_its_spin_eV": 0.27}, "structure": {"cell": {"a": 8.72, "b": 3.874, "c": 8.924, "beta": 96.18}, "sites": [["Tl", "2e", 0.167, 0.25, 0.1215], ["Ni", "2e", 0.5556, 0.25, 0.0871], ["Sb", "2e", 0.1777, 0.25, 0.6158], ["S", "2e", 0.5343, 0.25, 0.8344], ["S", "2e", 0.8055, 0.25, 0.1807], ["S", "2e", 0.8968, 0.25, 0.6178]], "relaxed_in": "r²SCAN+rVV10", "starting_structure": "a calculated one from the Alexandria database"}, "ground_state": {"method": "r²SCAN+rVV10", "program": "dft", "energy_above_hull_meV_per_atom": 99, "magnetic_order": "antiferromagnetic"}, "notes_on_the_results": {"notes": ["The gap of these bands, 0.12 eV, is well under HSE06's, 0.77, but HSE06 can overstate the gaps of such compounds, so either may be the nearer.", "The real crystal may be a metal, without these band edges.", "The magnetic cell is twice as large as the crystal's primitive cell. That folds the bands, so the next band can be the same one, brought from another wavevector.", "The remaining notes are on the crystal's structure and ground state.", "In its magnetic order, a distortion strains the crystal by up to 0.5% and shifts atoms by up to 0.02 Å, which is averaged out in the structure that is given."]}, "run_times": {"this_property": ["r²SCAN+rVV10 single point with band energies, 6 runs (24 atoms, 168 k-points, spin-polarised): from 99 s (bands at 46 k-points) to 5.0 min (bands at 320 k-points) on 16 vCPUs (Intel Xeon), summing to 18 min.", "BoltzTraP2, band interpolation and Boltzmann transport (24 atoms, 12 bands, 742 irreducible k-points): 27 s on 4 vCPUs (AMD EPYC).", "Together these used 4.9 vCPU-hours."]}}